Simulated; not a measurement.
{"reaction": "[Cr(C₂H₆O₇P₂)(H₂O)₄]⁺ ⇌ [Cr(C₂H₅O₇P₂)(H₂O)₄] + H⁺", "what": "Loss of a proton from Cr(III) with 1 × 1-hydroxyethane-1,1-diphosphonate, at a net charge of +1", "ligand": {"name": "1-hydroxyethane-1,1-diphosphonate", "as_a_neutral_molecule": "C₂H₈O₇P₂", "SMILES_without_its_movable_protons,_and_with_its_donors_numbered": "[O-:1]P([O-:2])(=[O:3])C(C)([O-:7])P([O-:4])([O-:5])=[O:6]"}, "about": "An equilibrium in water at 25 °C and infinite dilution, of the sort that decides what wet etches, cleans and polishes dissolve and keep in solution. A complex here has one central atom, and is given in its lowest form found, with whatever number of bound waters that has. Ions and ligands are crossed to fill series, so many of these species would really precipitate, polymerise or react further, or form too slowly to be seen, and none of that is considered.", "series": ["Loss of a proton from M(III) with 1 × 1-hydroxyethane-1,1-diphosphonate, at a net charge of +1", "Loss of a proton from Cr(III) with 1 × L, at a net charge of +1", "Loss of a proton from Cr(III) with n × 1-hydroxyethane-1,1-diphosphonate, at a net charge of +3 − 2n", "Loss of a proton from Cr(III) with 1 × 1-hydroxyethane-1,1-diphosphonate, at a net charge of q"], "method": {"solvent": "There are two models of the water, both inside a continuum. The fuller one gives each solute 12 explicit outer waters, beyond any that are bound to its centre. The other has no outer waters. The continuum has no hydrogen bonds, and hydrates small or highly charged ions too weakly, so without outer waters a reaction that neutralises charge is often too favourable by many powers of ten.", "structures": "The learned potential OrbMol-v2, with a cheap continuum and corrections from DFT, searched the number of bound waters, the donors, the protons' places, the shape and the conformation. The lowest forms were then relaxed in B3LYP-D4 by PySCF, in C-PCM water with SMD's radii, with def2-SVP on H to F, def2-TZVP on heavier atoms (less the main groups' f functions), and diffuse functions on N, chalcogens and halogens. They were ranked by their free energy in ωB97M-V, the main method, less 8 kJ/mol for each bound water, which is our estimate of its gain from outer waters. The lowest was given outer waters, as were any close second and any likely form with one or two more bound waters, which may last only among outer ones. The lowest of those was then taken, by that method and the potential's vibrations, or by DFT's own where those were in doubt. It's used in every method. The model with no outer waters uses the form from which that cluster was begun, which needn't be its own lowest. Except under its clusters, a species is described below as it is with no outer waters.", "outer_waters": "The learned potential searched about 250 arrangements of the outer waters on that form, and B3LYP-D4 relaxed the whole of the likeliest cluster in which the solute keeps its protons and ligands. Its vibrations are from one-sided differences of DFT's forces, less the potential's estimate of their anharmonic error. A solute X has the chemical potential of X(H₂O)₁₂, less that of (H₂O)₁₂ at a twelfth of the liquid's concentration. One minimum so stands for the liquid's many arrangements. Bound waters may come off as it relaxes, which leaves more than 12 outer ones, and those further ones are subtracted at water's own chemical potential. The solute's conformation isn't searched again among the waters, so it may keep an inner hydrogen bond that they would really open. A free ligand, or an ion with only water's ligands, usually has the mean of two or three independent searches. Any CCSD(T) value with outer waters is ωB97M-V's, plus what CCSD(T) changes in the reaction without them, in which each proton is for this counted as H₃O⁺ less H₂O. There is none if a species has another form among the waters.", "free_energies": "All methods share the terms for nuclear motion: a rigid rotor with B3LYP-D4's unscaled harmonic vibrations, from differences of its forces, with Grimme's free-rotor entropy for modes under about 100 cm⁻¹. Small imaginary wavenumbers, which waters' nearly free turns often give, count as real. The terms include the spin's multiplicity and the symmetry number, which for a complex and its clusters is that of its donors on the nearest ideal polyhedron, halved if it's chiral and its ligand isn't. A linear complex has the whole molecule's, if that is larger. Other forms, conformers and orbital degeneracy aren't counted. Solutes are at 1 mol/L, and water is the pure liquid.", "energies": "Final energies are single points by PySCF, in the def2-TZVPD basis with density fitting, in SMD's continuum of water at 25 °C, with SMD18's radii for Br and I and at least 2 Å for each metal. Elements past Kr have def2's scalar-relativistic core potentials, and there is no other relativity, no spin–orbit coupling and no counterpoise correction. The second continuum is C-PCM, with 1.2 times the van der Waals radii (1.32 Å for H, and at least 2.4 Å for metals) and no surface tensions. The values in a vacuum are on the same structures. There most ions with two or more negative charges don't bind their last electrons, which only the basis holds in. Open shells are unrestricted. Several fillings of the centre's open shell were tried where its levels lie close. ", "water": "With outer waters, a water molecule's chemical potential is the step from (H₂O)₁₂ to (H₂O)₁₃, by the means of about 16 searches of each. Without them, it's that of one molecule in the continuum, at 55.34 mol/L.", "protons": "With outer waters, the proton's chemical potential is calculated, as the step from (H₂O)₁₂ to H⁺(H₂O)₁₂. Without them it isn't calculated: its hydration free energy is −1112.5 kJ/mol, which Tissandier and colleagues derived from measurements (as given by Kelly, Cramer and Truhlar, J. Phys. Chem. B 111, 408).", "properties": "Charges, spins and Wiberg's bond orders are of ωB97M-V's orbitals in SMD, in intrinsic atomic orbitals that are built on the free atoms' Hartree–Fock orbitals. The frontier levels are that calculation's too, where the lowest empty one is often a diffuse state, and the dipole is about the centre of mass.", "tests": "Of 464 species that were searched again with twice the starts, 13 came out over 14 kJ/mol lower with outer waters, which is 2.5 powers of ten in a constant, and 13 as much higher. The largest fall was 25 kJ/mol. Of 925 searches of outer waters on ions that had several, 1 ended over 25 kJ/mol above their middle one, or the lower of two. Such a stray is left out, but wouldn't be noticed in a complex with a ligand, which nearly always has only one. In 189 reactions with no outer waters, ωB97M-V/def2-QZVPPD was 2.9 kJ/mol from the main method on average (4.2% of their free energies' mean size). In 189 reactions with no outer waters, ωB97M-V by Psi4 was 0.9 kJ/mol from the main method on average (1.3% of their free energies' mean size).", "runs": "The runs below include those on rival forms, whose warnings needn't apply to the forms that are used."}, "results": [{"model": "with 12 outer waters", "equation": "[Cr(C₂H₆O₇P₂)(H₂O)₄]⁺ ⇌ [Cr(C₂H₅O₇P₂)(H₂O)₄] + H⁺", "known_error": "Against 183 pKa values of complexes and oxoacids that were measured, or follow from measured constants, ωB97M-V's values with 12 outer waters were 1.6 powers of ten off on average (26% of their mean size), with a mean error of −0.3. The other methods' average misses were: PBE0-D3(BJ) 2.2, r²SCAN-D4 2.6, CCSD(T) 2.1 (on 81). Between like-charged cases that differ only in the ion or the ligand, the 1548 changes were off by 55% of their measured mean size, and 90% of the 1221 of a power of ten or more had the right sign. Within one oxidation state, the 563 changes were off by 80% of their measured mean size, and 85% of the 362 of a power of ten or more had the right sign. The check of ωB97M-V, whose marks were 2 powers of ten, 50% and 85%, was missed. For the 50 with this case's charges, the mean error was −0.1, with a standard deviation of 2.5. For the 7 with this ion, the mean error was −0.6, with a standard deviation of 1.5. For the 4 with this ligand, the mean error was +0.4.", "scatter": "Independent searches of one solute's outer waters scatter by about 6 kJ/mol, which here is a standard deviation of about 1.4 in the value.", "pKa": {"ωB97M-V": 4.5, "PBE0-D3(BJ)": 4.4, "r²SCAN-D4": 2.8}, "agreement": "The 3 methods agree in sign, and span 1.7, or 38% of ωB97M-V's value. They share the structures and the model of the water, whose errors aren't in that spread."}, {"model": "with no outer waters", "equation": "[Cr(C₂H₆O₇P₂)(H₂O)₄]⁺ ⇌ [Cr(C₂H₅O₇P₂)(H₂O)₄] + H⁺", "known_error": "Against 184 pKa values of complexes and oxoacids that were measured, or follow from measured constants, ωB97M-V's values with no outer waters were 3.7 powers of ten off on average (61% of their mean size), with a mean error of −1.6. The other methods' average misses were: PBE0-D3(BJ) 3.7, r²SCAN-D4 3.6, LC-ωPBE-D3(BJ) 3.8, CCSD(T) 4.3 (on 98). Between like-charged cases that differ only in the ion or the ligand, the 1583 changes were off by 91% of their measured mean size, and 87% of the 1256 of a power of ten or more had the right sign. Within one oxidation state, the 564 changes were off by 118% of their measured mean size, and 85% of the 363 of a power of ten or more had the right sign. The check of ωB97M-V, whose marks were 2 powers of ten, 50% and 85%, was missed. For the 50 with this case's charges, the mean error was −2.6, with a standard deviation of 3.1. For the 7 with this ion, the mean error was −4.5, with a standard deviation of 3.0. For the 4 with this ligand, the mean error was +0.4.", "pKa": {"ωB97M-V": -1.1, "PBE0-D3(BJ)": 1.9, "r²SCAN-D4": -0.9, "LC-ωPBE-D3(BJ)": 2.6}, "agreement": "The 4 methods differ in sign, and span 3.7, or 336% of ωB97M-V's value. They share the structures and the model of the water, whose errors aren't in that spread.", "in_another_continuum": {"ωB97M-V in C-PCM": -2.5}}], "free_energy's_parts_kJ_per_mol": {"ωB97M-V energy in a vacuum": 965.8, "ωB97M-V SMD solvation": 186.9, "the protons' cited hydration": -1112.5, "B3LYP-D4 nuclear motion, with spin and symmetry": -46.3, "total with no outer waters": -6.0, "ωB97M-V change to the model with outer waters": 31.9, "total with 12 outer waters": 25.9}, "species": [{"species": "[Cr(C₂H₆O₇P₂)(H₂O)₄]⁺", "spin": "quartet", "spins_tried": ["quartet"], "ωB97M-V_⟨S²⟩": 3.764, "coordination_number": 6, "shape": "octahedral", "opposite_each_other": ["H₂O and H₂O", "H₂O and phosphoryl O of C₂H₆O₇P₂", "H₂O and phosphoryl O of C₂H₆O₇P₂"], "bonds_to_the_centre": [{"donor": "phosphoryl O of C₂H₆O₇P₂", "B3LYP-D4_lengths_Å": [1.915, 1.926], "ωB97M-V_bond_orders": [0.49, 0.48]}, {"donor": "H₂O", "B3LYP-D4_lengths_Å": [2.015, 2.024, 2.031, 2.044], "ωB97M-V_bond_orders": [0.35, 0.33, 0.31, 0.3]}], "ωB97M-V_charges_e": {"Cr": 1.56, "C₂H₆O₇P₂": -1.28, "H₂O, on average": 0.18}, "ωB97M-V_spin_on_the_centre": 2.9, "the_ligands'_movable_protons_are_on": {"phosphoryl O": 2, "alcohol O": 1}, "most_positive_proton": {"on": "O", "ωB97M-V_charge_e": 0.449, "B3LYP-D4_bond_length_Å": 0.973}, "ωB97M-V_levels_eV": {"highest filled": -10.166, "lowest empty": 0.092}, "ωB97M-V_dipole_D": 25.75, "ωB97M-V_SMD_solvation_energy_kJ_per_mol": -499.0, "B3LYP-D4_zero_point_energy_kJ_per_mol": 553.2, "symmetry_number": 2, "searched": {"relaxations by the learned potential": 616, "constitutions ranked by DFT": 64, "forms that DFT began to relax": 7}, "other_forms": [{"form": "[Cr(C₂H₆O₇P₂)(H₂O)₅]⁺", "spin": "quartet", "shape": "octahedral", "donors": {"phosphoryl O of C₂H₆O₇P₂": 1, "H₂O": 5}, "the_ligands'_movable_protons_are_on": {"phosphoryl O": 2, "alcohol O": 1}, "free_energy_above_it_with_no_outer_waters_kJ_per_mol": {"ωB97M-V": 41.1, "PBE0-D3(BJ)": 37.2, "r²SCAN-D4": 33.4, "LC-ωPBE-D3(BJ)": 43.6}}], "B3LYP-D4_harmonic_wavenumbers_cm⁻¹": "37i 47 79 89 118 118 134 164 168 171 173 176 189 195 206 218 225 233 249 257 262 281 304 310 331 334 362 383 395 404 410 414 426 445 454 464 470 481 516 524 548 567 593 651 704 711 715 728 786 861 877 924 977 998 1008 1034 1093 1110 1117 1131 1200 1230 1313 1386 1434 1442 1578 1580 1584 1635 3044 3131 3152 3263 3396 3715 3719 3722 3733 3737 3758 3788 3796 3797", "B3LYP-D4_atoms_Å": "Cr 0.000 0.000 0.000; O 1.338 -1.374 0.174; P 2.729 -1.498 -0.466; O 3.820 -0.671 0.121; O 3.138 -3.033 -0.405; C 2.534 -1.032 -2.242; C 3.779 -1.379 -3.055; O 1.377 -1.729 -2.740; P 2.174 0.789 -2.270; O 0.966 0.981 -1.331; O 3.452 1.464 -1.590; O 1.990 1.326 -3.641; H 3.955 -2.464 -3.027; H 3.635 -1.071 -4.102; H 4.665 -0.865 -2.660; O -0.903 -1.048 -1.466; O -1.084 -1.003 1.394; O -1.526 1.356 -0.107; O 0.828 1.156 1.440; H 2.431 -3.666 -0.624; H 1.357 -1.663 -3.710; H 3.766 0.942 -0.809; H -0.192 -1.409 -2.064; H -1.426 -1.809 -1.161; H -1.684 -0.496 1.968; H -0.600 -1.624 1.965; H -2.393 1.018 -0.393; H -1.687 1.895 0.686; H 1.046 0.709 2.277; H 1.634 1.628 1.164", "its_clusters_with_outer_waters": [{"hydrogen_bonds_given_to_the_outer_waters": 10, "hydrogen_bonds_taken_from_them": 7, "ωB97M-V_charge_on_them_e": 0.52, "B3LYP-D4_bonds_to_the_centre_Å": {"phosphoryl O of C₂H₆O₇P₂": [1.933, 1.969], "H₂O": [2.002, 2.01, 2.012, 2.017]}, "ωB97M-V_chemical_potential_less_that_with_no_outer_waters_kJ_per_mol": -72.4}], "the_first_cluster's_B3LYP-D4_atoms_Å": "Cr 0.000 0.000 0.000; O 1.577 -1.166 -0.178; P 2.903 -1.038 -0.948; O 4.014 -0.347 -0.228; O 3.371 -2.498 -1.328; C 2.515 -0.180 -2.548; C 3.749 -0.120 -3.449; O 1.461 -0.951 -3.158; P 1.835 1.515 -2.209; O 0.824 1.378 -1.077; O 3.020 2.430 -1.696; O 1.272 2.104 -3.472; H 4.082 -1.139 -3.691; H 3.507 0.402 -4.386; H 4.571 0.415 -2.955; O -0.777 -0.832 -1.646; O -0.916 -1.364 1.170; O -1.664 1.124 0.097; O 0.782 0.934 1.601; H 2.680 -3.063 -1.802; H 1.236 -0.590 -4.059; H 3.162 2.379 -0.704; H -0.069 -1.051 -2.299; H -1.404 -1.605 -1.542; H -1.338 -0.988 1.990; H -0.295 -2.062 1.499; H -2.499 0.661 -0.199; H -1.866 1.561 0.978; H 0.908 0.372 2.414; H 1.664 1.349 1.403; O 0.733 0.278 -5.444; H 0.797 1.086 -4.886; H -0.214 0.160 -5.614; O -2.708 -2.602 -1.329; H -3.283 -1.846 -1.063; H -2.598 -3.134 -0.526; O 1.542 -3.723 -2.754; H 0.761 -4.002 -2.250; H 1.309 -2.842 -3.118; O 1.011 -0.687 3.728; H 1.214 -1.545 3.288; H 1.692 -0.550 4.404; O -3.469 0.786 -3.384; H -2.710 1.399 -3.213; H -3.104 0.075 -3.932; O -3.820 -0.131 -0.870; H -4.696 0.105 -0.529; H -3.788 0.200 -1.810; O 1.209 -2.806 2.002; H 1.421 -3.752 2.008; H 1.620 -2.425 1.196; O -1.501 2.519 -2.634; H -1.389 2.206 -1.717; H -0.611 2.417 -3.028; O -1.687 -0.328 3.524; H -2.272 -0.804 4.133; H -0.769 -0.452 3.861; O -2.263 2.129 2.462; H -1.633 2.798 2.771; H -2.061 1.317 2.985; O 2.927 3.325 -5.343; H 2.803 2.807 -6.152; H 2.351 2.884 -4.679; O 3.219 1.915 0.907; H 3.644 1.051 0.656; H 3.816 2.360 1.527"}, {"species": "[Cr(C₂H₅O₇P₂)(H₂O)₄]", "spin": "quartet", "spins_tried": ["quartet"], "ωB97M-V_⟨S²⟩": 3.766, "coordination_number": 6, "shape": "octahedral", "opposite_each_other": ["H₂O and H₂O", "H₂O and phosphoryl O of C₂H₅O₇P₂", "H₂O and phosphoryl O of C₂H₅O₇P₂"], "bonds_to_the_centre": [{"donor": "phosphoryl O of C₂H₅O₇P₂", "B3LYP-D4_lengths_Å": [1.91, 1.94], "ωB97M-V_bond_orders": [0.53, 0.47]}, {"donor": "H₂O", "B3LYP-D4_lengths_Å": [2.01, 2.031, 2.049, 2.056], "ωB97M-V_bond_orders": [0.36, 0.33, 0.29, 0.28]}], "ωB97M-V_charges_e": {"Cr": 1.54, "C₂H₅O₇P₂": -2.1, "H₂O, on average": 0.14}, "ωB97M-V_spin_on_the_centre": 2.91, "the_ligands'_movable_protons_are_on": {"phosphoryl O": 1, "alcohol O": 1}, "most_positive_proton": {"on": "O", "ωB97M-V_charge_e": 0.446, "B3LYP-D4_bond_length_Å": 0.973}, "ωB97M-V_levels_eV": {"highest filled": -9.688, "lowest empty": 0.453}, "ωB97M-V_dipole_D": 23.74, "ωB97M-V_SMD_solvation_energy_kJ_per_mol": -312.0, "B3LYP-D4_zero_point_energy_kJ_per_mol": 521.9, "symmetry_number": 2, "searched": {"relaxations by the learned potential": 308, "constitutions ranked by DFT": 32, "forms that DFT began to relax": 9}, "other_forms": [{"form": "[Cr(C₂H₆O₇P₂)(OH)(H₂O)₃]", "spin": "quartet", "shape": "octahedral", "donors": {"phosphoryl O of C₂H₆O₇P₂": 2, "H₂O": 3, "OH": 1}, "the_ligands'_movable_protons_are_on": {"phosphoryl O": 2, "alcohol O": 1}, "free_energy_above_it_with_no_outer_waters_kJ_per_mol": {"ωB97M-V": 0.4, "PBE0-D3(BJ)": -2.9, "r²SCAN-D4": -0.4, "LC-ωPBE-D3(BJ)": -3.3}}], "B3LYP-D4_harmonic_wavenumbers_cm⁻¹": "28i 40 92 100 127 143 152 163 167 179 190 196 200 229 235 240 252 268 273 278 290 314 316 349 359 377 385 404 419 426 444 453 462 471 474 489 494 525 531 565 589 641 680 702 711 789 793 861 911 924 948 969 995 1002 1070 1084 1110 1126 1164 1171 1336 1384 1433 1444 1573 1592 1596 1614 2603 3041 3121 3126 3149 3617 3702 3726 3728 3768 3771 3799 3804", "B3LYP-D4_atoms_Å": "Cr 0.000 0.000 0.000; O -1.446 0.812 -1.007; P -1.181 1.992 -1.971; O -2.551 2.296 -2.732; O -0.118 1.701 -2.986; C -0.870 3.496 -0.952; C -0.293 4.612 -1.818; O -2.155 3.908 -0.450; P 0.221 3.070 0.518; O 0.880 1.688 0.156; O -0.784 2.856 1.654; O 1.266 4.121 0.724; H -0.181 5.525 -1.216; H -0.962 4.828 -2.665; H 0.692 4.331 -2.214; O -0.837 -1.874 -0.121; O 0.945 -0.388 -1.756; O 1.531 -0.880 1.041; O -0.976 0.326 1.726; H -3.216 2.724 -2.162; H -2.224 3.562 0.461; H -1.089 -2.165 -1.015; H -1.608 -2.050 0.446; H 0.706 0.345 -2.398; H 1.915 -0.418 -1.705; H 2.362 -0.377 1.076; H 1.768 -1.791 0.797; H -1.895 0.010 1.738; H -1.008 1.350 1.833", "forms_compared_with_outer_waters": {"about": "Each is from its own search, and as DFT left it. Their free energies are by ωB97M-V and the learned potential's vibrations, and are unsure by about 10 kJ/mol. ", "forms": [{"form": "[Cr(C₂H₅O₇P₂)(H₂O)₄]", "spin": "quartet", "shape": "octahedral", "donors": {"phosphoryl O of C₂H₅O₇P₂": 2, "H₂O": 4}, "the_ligands'_movable_protons_are_on": {"phosphoryl O": 1, "alcohol O": 1}, "free_energy_kJ_per_mol": 0}, {"form": "[Cr(C₂H₆O₇P₂)(OH)(H₂O)₃]", "spin": "quartet", "shape": "octahedral", "donors": {"phosphoryl O of C₂H₆O₇P₂": 2, "H₂O": 3, "OH": 1}, "the_ligands'_movable_protons_are_on": {"phosphoryl O": 2, "alcohol O": 1}, "free_energy_kJ_per_mol": 12}]}, "its_clusters_with_outer_waters": [{"hydrogen_bonds_given_to_the_outer_waters": 7, "hydrogen_bonds_taken_from_them": 8, "ωB97M-V_charge_on_them_e": 0.18, "B3LYP-D4_bonds_to_the_centre_Å": {"phosphoryl O of C₂H₅O₇P₂": [1.923, 1.964], "H₂O": [2.017, 2.031, 2.034, 2.035]}, "ωB97M-V_chemical_potential_less_that_with_no_outer_waters_kJ_per_mol": -47.6}], "the_first_cluster's_B3LYP-D4_atoms_Å": "Cr 0.000 0.000 0.000; O -1.340 0.763 -1.216; P -0.996 1.856 -2.255; O -2.289 2.101 -3.126; O 0.153 1.477 -3.146; C -0.664 3.429 -1.339; C -0.142 4.495 -2.301; O -1.905 3.879 -0.763; P 0.521 3.099 0.081; O 1.014 1.632 -0.076; O -0.372 3.210 1.323; O 1.696 4.043 0.028; H 0.017 5.437 -1.757; H -0.873 4.671 -3.105; H 0.809 4.187 -2.753; O -1.070 -1.722 0.111; O 1.029 -0.628 -1.638; O 1.341 -0.820 1.263; O -1.094 0.684 1.573; H -3.137 2.279 -2.600; H -1.833 3.735 0.203; H -0.730 -2.426 -0.499; H -1.040 -2.102 1.033; H 0.888 0.049 -2.348; H 2.024 -0.698 -1.470; H 2.174 -0.280 1.378; H 1.655 -1.723 0.976; H -2.057 0.608 1.378; H -0.918 1.672 1.632; O 3.561 -0.979 -1.040; H 3.710 -0.367 -0.286; H 3.382 -1.839 -0.608; O -0.776 -2.426 2.665; H -0.544 -3.346 2.865; H 0.061 -1.935 2.735; O 3.667 0.487 1.370; H 4.316 0.116 1.987; H 3.610 1.456 1.590; O 0.536 2.679 -5.591; H 0.384 2.240 -4.722; H 0.202 2.049 -6.245; O -4.323 2.714 -1.575; H -3.694 3.351 -1.176; H -4.343 1.986 -0.919; O 2.263 -3.139 0.282; H 1.596 -3.427 -0.381; H 2.459 -3.914 0.830; O 1.869 6.396 1.487; H 1.749 5.573 0.960; H 2.682 6.223 2.005; O 1.128 2.907 3.612; H 0.955 2.007 3.926; H 0.530 3.022 2.833; O -3.602 0.641 0.283; H -2.913 0.577 -0.417; H -4.069 -0.208 0.265; O 3.379 3.109 2.019; H 2.651 3.000 2.681; H 2.897 3.470 1.235; O 0.273 -3.289 -1.624; H 0.555 -2.447 -2.040; H -0.019 -3.875 -2.339; O 4.267 5.604 2.863; H 4.045 4.672 2.625; H 4.181 5.642 3.827"}], "run_times": ["a search by a learned potential (OrbMol-v2, with a cheap continuum), with single points and forces by B3LYP-D4 in C-PCM water in PySCF, 3 runs (32 to 33 atoms): 1,822 to 2,116 s each on 16 vCPUs (AMD EPYC).", "relaxation of the likeliest forms by B3LYP-D4 in C-PCM water, in PySCF, 2 runs (32 to 33 atoms): 2,014 to 2,783 s each on 16 vCPUs (AMD EPYC, Intel Xeon).", "a search by a learned potential (OrbMol-v2, with a cheap continuum), with single points by B3LYP-D4 in C-PCM water in PySCF (3 atoms): 18 s on 8 vCPUs (AMD EPYC).", "relaxation of the likeliest forms by B3LYP-D4 in C-PCM water, in PySCF (3 atoms): 17 s on 4 vCPUs (AMD EPYC).", "vibrations by B3LYP-D4 in C-PCM water, in PySCF (3 atoms): 5 s on 4 vCPUs (AMD EPYC).", "def2-TZVPD single points in PySCF, in four functionals in SMD water, and in ωB97M-V also in C-PCM and a vacuum (3 atoms): 11 s on 4 vCPUs (AMD EPYC).", "def2-TZVPD single points in PySCF, in four functionals in SMD water, and in ωB97M-V also in C-PCM and a vacuum, 7 runs (26 to 33 atoms): 1,035 to 2,254 s each on 8 vCPUs (AMD EPYC, Intel Xeon).", "vibrations by B3LYP-D4 in C-PCM water, in PySCF, 5 runs (29 to 33 atoms): 968 to 1,815 s each on 32 vCPUs (AMD EPYC).", "a search of outer waters by a learned potential (OrbMol-v2, with a cheap continuum), 3 runs (65 to 66 atoms): 969 to 1,470 s each on 32 vCPUs (AMD EPYC, Intel Xeon).", "relaxation with outer waters by B3LYP-D4 in C-PCM water, in PySCF, 3 runs (65 to 66 atoms): 2,230 to 2,559 s each on 32 vCPUs (AMD EPYC, Intel Xeon).", "vibrations with outer waters by B3LYP-D4 in C-PCM water, in PySCF, 14 runs (65 to 66 atoms): 2,696 to 4,487 s each on 32 vCPUs (AMD EPYC, Intel Xeon).", "def2-TZVPD single points in PySCF, in three functionals in SMD water, 3 runs (65 to 66 atoms): 1,560 to 1,695 s each on 60 vCPUs (AMD EPYC, Intel Xeon)."]}